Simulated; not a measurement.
{"step": "Al(CH3)3* → Al(CH3)2* + CH3*", "covered_by": "(MeCp)*, 5 in the cell, or 2.5 a nm²", "abbreviations": {"MeCp": "methylcyclopentadienyl, C6H7"}, "face": "Al₃Sc(111)", "about": "Part of a network of reactions for the thermal atomic layer deposition of Al3Sc on itself. The slab was cut from the crystal at rev-vdW-DF2's lattice (a = 4.094 Å), and is 7.3 Å thick, with its lowest 50% of atoms held and Al and Sc outermost. In rev-vdW-DF2 it had the lowest surface energy of 9 endings of 5 low-index faces that aren't polar, each in its smallest cell, at chemical potentials midway between those of the film's equilibria with its two neighbouring solids. In rev-vdW-DF2's tests of this slab with Cl, CO and an adatom, a finer k-mesh than the energies' moved an energy of adsorption by up to 0.03 eV (2.3%), a wider cell (where the site was the same) by 0.04 eV (2.8%), and more held layers by 0.11 eV (7.6%), where the percentages are of those energies' mean size.", "method": "Plane-wave PAW DFT in our DFT code. rev-vdW-DF2 made the structures and vibrations, from starts that learned potentials proposed, and r²SCAN+rVV10, optB88-vdW and RPBE are single points on those structures. optB88-vdW is close kin to rev-vdW-DF2, so their agreement shows little. RPBE has no dispersion, so it binds large fragments too weakly, to the slab and to each other. A star marks what is adsorbed. Energies are electronic, with no zero-point energy unless they say so. PET-MAD ran with D3 dispersion. The slab is Al84Sc28, with its lowest 56 atoms held, in a cell of 2.03 nm² by 25 Å, with a dipole correction. Its k-mesh is 2×2 shifted for structures and 2×2 shifted for energies, which are extrapolated from a Gaussian smearing of 0.2 eV. Each energy had a search for lower electronic states. rev-vdW-DF2's also tested for a magnet, and the other methods have spin only where it found one. In a bond or a structure the slab's atoms are marked (s) and the layer's (l), and z is from the slab's highest atom under the layer alone. Atoms count as bonded within 1.22 times the sum of their covalent radii plus 0.1 Å, and hollows of different stacking aren't told apart. Wavenumbers are with the slab held still, so by the reduced mass the stretch of a bond to one of its atoms is too low, by up to about half where that atom is much the lighter. The layer is held still too, so the stretch of a heavy atom's bond to one of its light atoms can be several times too low. The layer's copies are spectators, and whatever the equation names is added to them. Every structure has that same count, which stay whole on the slab but are arranged anew, and its energy is taken against the layer alone, as its own search arranged it, which needn't be the lowest way. What is added can squeeze the spectators into the rest of a small cell, which can cost more than on a wide face at this coverage. Only a metal atom that is added, bare or in a complex, may bond to spectators, and not if one of its ligands is their like. Any other bond to one counts as another species, and so as another step. Whether such a layer would form, or last at a process's temperature, isn't tested here. Each reactant and product is at its lowest found, in a cell of its own with the whole layer. But Al(CH3)3* was sought by landing the free molecule, so a lower form may lie behind a barrier. A path may pass through such a form, and the values still count from the given one.", "the_layer_alone_in_rev-vdW-DF2": {"copies_by_their_bonds": {"C to 1 Sc (×5)": 5}, "it_rebuilds_the_face": "It moves atoms of the slab by up to about 1.3 Å."}, "search": "The learned potential PET-MAD began 18 scans and 40 guesses with the bonds half made, tried tops in 64 further arrangements of the spectators, and refined the lowest. DFT tried 3 of its lowest paths, and a lower one may exist. Moves between sites, of the spectators too, are taken to be faster than the step.", "known_errors": ["Against 15 barriers of small molecules on Ru, Rh, Ir and NiAl, derived from measurements (three are those of functionals that match molecular beams, one of them RPBE), the mean absolute error was 0.41 eV (46% of the mean size) in rev-vdW-DF2, 0.50 (55%) in r²SCAN+rVV10, 0.35 (39%) in optB88-vdW and 0.16 (18%) in RPBE. On average rev-vdW-DF2 put the 7 from the gas 0.56 eV (77%) too low, the 5 splittings on the surface 0.29 eV (31%) too low and the 3 recombinations 0.28 eV (22%) too high. In rev-vdW-DF2, 29 differences between them of over 0.2 eV (0.87 on average) were 58% off, and 86% had the right sign. So rev-vdW-DF2 missed our pass mark (0.2 eV and 25%, with differences under 50% off and 85% right in sign). RPBE met it. Trends between faces are barely tested. No measured case had a halogen, a precursor or a large ligand, or was on Mo or a silicide.", "In all 26 whole reactions that were checked against tabulated enthalpies (of metal halides, carbonyls and RuO₄), all four methods put the way from the gaseous precursor to the film too far uphill, by a mean 1.6 to 1.9 eV a molecule (47% to 57% of the mean size). Their spread doesn't show this error, and how it's shared among the steps is unknown.", "That check is of clean faces. Among spectators only two values were checked, water's binding among O on Ru and CO's barrier to burning among O on Rh (with 0.44 of a layer, against the measured 0.5), and the mean absolute error was 0.18 eV (20% of the mean size) in rev-vdW-DF2, 0.33 (37%) in r²SCAN+rVV10, 0.18 (21%) in optB88-vdW and 0.27 (30%) in RPBE. These are too few for a pass.", "A lower arrangement may exist. A fragment that is no step's reactant has seldom had such a start.", "Of 161 random states and tops on covered faces, a search twice as long from another seed found one lower by over 0.1 eV for 29 (18%), by 1.12 eV at most, and only a higher one for 25. It found one for 1 of the 2 that had none.", "In 14 random cases with no spin in the narrower cells, VASP's r²SCAN+rVV10 gave the saddles' heights over their two ends within 0.008 eV of this program's on average (1.0% of their mean size), and 0.04 eV at worst."], "outcome": "The top is a saddle that was converged on DFT's forces, with a negative curvature along its mode. DFT relaxations from its two sides gave the structures before and after it. Those could stop at 0.05 eV/Å, so either may be a shelf and no true minimum.", "top_above_the_reactants_eV": {"covered": {"rev-vdW-DF2": 0.47, "r²SCAN+rVV10": 0.39, "optB88-vdW": 0.56, "RPBE": 1.36, "range": "0.97 eV, 140% of their mean size (0.17 eV without RPBE)"}, "clean": {"rev-vdW-DF2": 0.21, "r²SCAN+rVV10": 0.16, "optB88-vdW": 0.25, "RPBE": 0.3}}, "top_above_the_free_molecule_eV": {"covered": {"rev-vdW-DF2": -0.17, "r²SCAN+rVV10": -0.3, "optB88-vdW": -0.24, "RPBE": 1.53, "range": "1.83 eV, 327% of their mean size (0.13 eV without RPBE)", "signs": "differ, but only by RPBE's"}, "clean": {"rev-vdW-DF2": -0.86, "r²SCAN+rVV10": -0.99, "optB88-vdW": -0.86, "RPBE": 0.1}}, "top_above_the_products_eV": {"covered": {"rev-vdW-DF2": 0.52, "r²SCAN+rVV10": 0.56, "optB88-vdW": 0.51, "RPBE": 0.54, "range": "0.05 eV, 9% of their mean size (0.05 eV without RPBE)"}, "clean": {"rev-vdW-DF2": 0.57, "r²SCAN+rVV10": 0.58, "optB88-vdW": 0.56, "RPBE": 0.58}}, "reaction_energy_eV": {"covered": {"rev-vdW-DF2": -0.05, "r²SCAN+rVV10": -0.17, "optB88-vdW": 0.04, "RPBE": 0.81, "range": "0.98 eV, 366% of their mean size (0.21 eV without RPBE)", "signs": "differ"}, "clean": {"rev-vdW-DF2": -0.35, "r²SCAN+rVV10": -0.42, "optB88-vdW": -0.3, "RPBE": -0.28}}, "rise_of_the_top_from_the_clean_face_eV": {"rev-vdW-DF2": 0.69, "r²SCAN+rVV10": 0.69, "optB88-vdW": 0.62, "RPBE": 1.43, "range": "0.81 eV, 94% of their mean size (0.07 eV without RPBE)", "signs": "agree"}, "rates": {"about": "By transition-state theory, at kT/h over the highest in free energy of the top and the two sides, with no tunnelling, diffusion or count of equivalent paths. Where two fragments meet, a constant is per site, and is to be multiplied by both coverages. The adsorbate's atoms vibrate harmonically on a rigid slab, with imaginary modes and those under 50 cm⁻¹ raised to that, which understates the entropy of what is loosely bound. They leave out the layer's own vibrations and the entropy of its arrangements.", "°C": [200, 300, 400], "forward": {"rev-vdW-DF2_zero_point_change_to_the_top_eV": 0.01, "rev-vdW-DF2_prefactor_over_the_top_at_300_°C_per_s": "5.4e+10", "log10_rate_constant_per_s": {"rev-vdW-DF2": [5.7, 6.5, 7.1], "r²SCAN+rVV10": [6.5, 7.2, 7.7], "optB88-vdW": [4.8, 5.8, 6.5], "RPBE": [-3.7, -1.2, 0.5], "range": [10.2, 8.4, 7.2], "range_without_RPBE": [1.7, 1.4, 1.2]}}, "backward": {"rev-vdW-DF2_zero_point_change_to_the_top_eV": 0.0, "rev-vdW-DF2_prefactor_over_the_top_at_300_°C_per_s": "3.8e+12", "log10_rate_constant_per_s": {"rev-vdW-DF2": [7.1, 8.1, 8.7], "r²SCAN+rVV10": [6.6, 7.6, 8.4], "optB88-vdW": [7.1, 8.1, 8.8], "RPBE": [6.8, 7.8, 8.5], "range": [0.5, 0.5, 0.4], "range_without_RPBE": [0.5, 0.5, 0.4]}}, "from_the_gas": {"about": "Of an ideal gas that is trapped at every collision, and then either leaves or takes this step, on 15 sites a nm². It assumes a free way to where the path begins, which may be a ready hole in the layer, so the real chance may be orders of magnitude lower.", "collisions_per_site_and_s_at_10_Pa": [9500.0, 8600.0, 8000.0], "log10_chance_per_collision_if_the_way_in_is_free": {"rev-vdW-DF2": [-5.5, -5.6, -5.7], "r²SCAN+rVV10": [-4.0, -4.4, -4.7], "optB88-vdW": [-4.7, -5.0, -5.2], "RPBE": [-23.6, -20.5, -18.4], "range": [19.6, 16.1, 13.7], "range_without_RPBE": [1.5, 1.2, 1.0]}}}, "in_rev-vdW-DF2": {"apart": {"Al(CH3)3*": "it lies clear of the slab", "Al(CH3)2*": "Al to 2 Al and 1 Sc; C to 1 Sc", "CH3*": "C to 1 Al and 1 Sc; H to 1 Sc"}, "along_the_path": {"before": {"eV_against_the_top_on_the_structures_mesh": -0.38, "parting_Al1–C10_Å": 2.02, "bonded": "Al to 1 Al and 1 Sc; C to 1 Sc; H to 1 Sc"}, "top": {"eV_against_the_top_on_the_structures_mesh": 0.0, "parting_Al1–C10_Å": 2.77, "bonded": "Al to 2 Al and 1 Sc; C to 1 Sc; H to 1 Sc; C to 1 Al"}, "after": {"eV_against_the_top_on_the_structures_mesh": -0.38, "parting_Al1–C10_Å": 3.3, "bonded": "Al to 2 Al and 1 Sc; C to 1 Sc; C to 1 Al and 1 Sc; H to 1 Sc"}}, "at_the_top": {"bonds_to_the_slab_Å": {"Al1–Al(s)": [2.71, 2.9], "Al1–Sc(s)": [2.83], "C6–Sc(s)": [2.7], "H7–Sc(s)": [2.29], "C10–Al(s)": [2.11]}, "own_bonds_Å": {"Al1–C2": 1.99, "Al1–C6": 2.01}, "bader_charge_e": -0.97, "bader_charges_e": {"Al1": 1.3, "C2": -0.69, "C6": -0.75, "C10": -0.7}, "work_function_eV": {"the_layer_alone": 3.78, "with_it": 3.72}, "wavenumbers_cm-1": "149i 72 115 134 167 168 171 192 224 247 256 292 371 537 553 581 587 598 653 666 734 1169 1179 1213 1324 1375 1397 1400 1413 1415 2811 2889 2920 2932 2943 2978 2996 3026 3041", "to_the_nearest_spectators_Å": ["H11–H(l) 1.96", "H7–H(l) 2.09", "H9–H(l) 2.52"], "structure_Å": "Al1 0.00 0.00 1.10; C2 -0.72 -0.03 2.95; H3 0.16 -0.04 3.62; H4 -1.36 -0.88 3.23; H5 -1.27 0.90 3.17; C6 1.62 1.16 1.38; H7 2.33 1.57 0.63; H8 2.24 0.59 2.09; H9 1.21 2.03 1.93; C10 0.82 -2.63 1.28; H11 1.85 -2.99 1.45; H12 0.14 -3.50 1.40; H13 0.60 -1.98 2.15; Sc(s) 1.30 0.83 -1.28; Al(s) 0.80 -2.08 -0.76; Al(s) -1.43 -0.15 -1.19; H(l) 3.53 -4.00 1.52; H(l) 4.22 2.18 1.26; H(l) 0.66 4.48 1.97"}}, "notes": ["Al(CH3)3* is bound differently on the clean face (Al to 2 Al and 1 Sc; C to 1 Sc; H to 1 Sc), so the two faces' values are of unlike states.", "Some of the clean face's values are from a cell of another width.", "In RPBE the reactant lies above the free molecule at this structure, so barriers and rates from that state mean little there."], "doubts": ["The barrier to getting through the layer from the gas has no estimate here, and may be what limits this step."], "notes_on_the_results": {"doubts": ["Al(CH3)3*, with the layer, moves an atom of the slab by about 1.34 Å, so it doesn't simply lie on the face as that was cut.", "Al(CH3)2*, with the layer, moves an atom of the slab by about 1.36 Å, so it doesn't simply lie on the face as that was cut.", "CH3*, with the layer, moves an atom of the slab by about 1.38 Å, so it doesn't simply lie on the face as that was cut.", "The top, with the layer, moves an atom of the slab by about 1.38 Å, so it doesn't simply lie on the face as that was cut."]}, "run_times": ["a search for a fragment's layers with the learned potential PET-MAD (229 atoms): 9,139 s on 16 vCPUs (AMD EPYC).", "anneals by molecular dynamics, and relaxations with a learned potential, and not DFT (177 atoms): 82 s on one shared H100.", "relaxations with a learned potential, and not DFT (177 atoms): 2 s on one shared H100.", "rev-vdW-DF2 relaxation of a slab in our DFT code, 5 runs (177 atoms): 425 to 1,421 s each on 16 vCPUs (AMD EPYC, Intel Xeon).", "rev-vdW-DF2 single point on a slab in our DFT code, with a search for lower electronic states, 4 runs (177 to 190 atoms): 137 to 341 s each on 16 vCPUs (AMD EPYC, Intel Xeon).", "a search for a fragment's poses with the learned potential PET-MAD (125 atoms): 1,780 s on 16 vCPUs (AMD EPYC).", "a search for a step's saddles with the learned potential PET-MAD, 2 runs (125 to 190 atoms): 1,200 to 3,463 s each on 16 vCPUs (AMD EPYC, Intel Xeon).", "a search for a fragment's poses among spectators with the learned potential PET-MAD (190 atoms): 4,522 s on 16 vCPUs (AMD EPYC).", "rev-vdW-DF2 search for a saddle and its ends in our DFT code, with the learned potential PET-MAD choosing the steps (190 atoms): 1,998 s on 16 vCPUs (AMD EPYC).", "r²SCAN+rVV10 single point on a slab in our DFT code, with a search for lower electronic states, 2 runs (177 to 190 atoms): 215 to 227 s each on 16 vCPUs (Intel Xeon).", "optB88-vdW single point on a slab in our DFT code, with a search for lower electronic states, 2 runs (177 to 190 atoms): 42 to 55 s each on 16 vCPUs (AMD EPYC).", "RPBE single point on a slab in our DFT code, with a search for lower electronic states, 2 runs (177 to 190 atoms): 36 s each on 16 vCPUs (AMD EPYC).", "rev-vdW-DF2 force constants of an adsorbate by finite differences in our DFT code, 3 runs (190 atoms): 579 to 2,016 s each on 16 vCPUs (AMD EPYC, Intel Xeon)."]}